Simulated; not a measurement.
{"formula": "RbZn2(HPO4)(PO4)", "space_group": "P-1", "property": "surface energy and band edges", "of": {"face": "(0 1 0)", "termination": "O, with ZnO at 0.16 Å beneath it as cut"}, "method": {"name": "r²SCAN on a slab, with HSE06 for the band edges that are marked so", "program": "dft", "known_error": "In our tests on ten faces, ionisation energies were on average 0.4 eV off in HSE06 and 0.8 in r²SCAN, and up to 1.1 and 1.7 too low (MgO), and seven faces' affinities 0.3 and 0.4 eV off on average, and up to 0.9 and 1.2; the surface energy is untested."}, "notes": ["The band edges are the crystal's own, and leave out the face's states in the gap.", "The cut breaks 4.0 Rb–O (2.84 Å) and 4.0 Zn–O (1.90 Å) bonds per nm², for the two new faces together.", "The slab is bare and stoichiometric. A learned potential (PET-OMat) chose its cut and starting positions, from which r²SCAN relaxed it, with its middle held. A reconstruction may have been missed.", "The remaining notes are on the crystal's structure and ground state.", "The gap in r²SCAN is typically 20 to 30% too narrow, by our tests."], "structure": {"cell": {"a": 5.237, "b": 8.87, "c": 9.76, "alpha": 75.36, "beta": 77.3, "gamma": 73.74}, "sites": [["Rb", "2i", 0.2079, 0.2064, 0.3213], ["Zn", "2i", 0.1144, 0.1166, 0.7734], ["Zn", "2i", 0.3094, 0.3887, 0.8883], ["H", "2i", 0.44, 0.5797, 0.5963], ["P", "2i", 0.17, 0.7443, 0.9506], ["P", "2i", 0.3876, 0.7471, 0.3862], ["O", "2i", 0.0282, 0.2686, 0.9021], ["O", "2i", 0.0706, 0.9046, 0.8528], ["O", "2i", 0.0849, 0.7971, 0.3863], ["O", "2i", 0.1475, 0.6116, 0.8823], ["O", "2i", 0.4285, 0.6951, 0.5493], ["O", "2i", 0.4557, 0.7265, 0.9757], ["O", "2i", 0.4732, 0.3983, 0.6844], ["O", "2i", 0.4834, 0.1119, 0.6801]], "relaxed_in": "r²SCAN", "starting_structure": "a measured one from the Crystallography Open Database", "slab": {"atoms": 84, "thickness_A": 25.0, "surface_cell": {"a": 5.24, "b": 9.76, "gamma": 102.7}}}, "values": {"surface_energy_J_per_m2": 0.5, "ionisation_energy_eV": 6.82, "electron_affinity_eV": 2.17, "ionisation_energy_hse06_eV": 7.74, "electron_affinity_hse06_eV": 1.78, "gap_at_face_eV": 4.09, "filled_surface_states_above_valence_top_eV": 0.42, "empty_surface_states_below_conduction_bottom_eV": 0.15, "tensile_surface_stress_averaged_over_directions_N_per_m": 0.3, "outer_atoms_move_out_from_slab_middle_A": {"O": 0.04}}, "ground_state": {"method": "r²SCAN", "program": "dft", "energy_above_hull_meV_per_atom": 0, "magnetic_order": "none"}, "notes_on_the_results": {"notes": ["Another cut of this face gives 0.42 J/m²."]}, "run_times": {"this_property": ["The learned potential PET-OMat, first guess at the structure, which DFT may not use (28 atoms): 12 s on 4 vCPUs (AMD EPYC).", "The learned potential PET-OMat, screening and relaxations of candidate slabs, 3 runs (at most 128 atoms): from 3.2 min (1 face) to 20 min (15 faces) on 16 vCPUs (AMD EPYC), summing to 31 min.", "r²SCAN relaxation in a fixed cell, 7 runs (8 k-points, cell with vacuum): from 27 s (56 atoms, 9 steps) to 1.8 min (84 atoms, 6 steps) on 16 vCPUs, summing to 6.6 min.", "r²SCAN single point, 13 runs: from 10 s (28 atoms, 32 k-points) to 1.7 min (84 atoms, 12 k-points, cell with vacuum) on 16 vCPUs (Intel Xeon), summing to 7.2 min.", "r²SCAN single point with band energies, 3 runs (84 atoms, 12 k-points, cell with vacuum): from 79 s (bands at 22 k-points) to 2.5 min (bands at 29 k-points) on 16 vCPUs (Intel Xeon), summing to 6.0 min.", "r²SCAN single point with band energies, 2 runs (28 atoms, bands at 1 k-point): 18 s (18 k-points) and 20 s (20 k-points) on 4 vCPUs (Intel Xeon).", "HSE06 single point with band energies (28 atoms, 18 k-points, bands at 1 k-point): 25 s on 16 vCPUs (Intel Xeon).", "HSE06 single point, 3 runs (56 atoms, 6 k-points, cell with vacuum): 2.2 to 2.6 min each on 16 vCPUs (Intel Xeon), summing to 7.3 min.", "Together these used 16 vCPU-hours.", "These runs were for 4 cuts of its faces together."]}}